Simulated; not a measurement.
{"formula": "Ba2Nd2Co4O11", "space_group": "P2/m", "property": "magnetic ground state among collinear orders", "method": {"name": "r²SCAN+U (U = 2.3 eV on Co)", "program": "our DFT code", "known_error": "On oxides and halides with a U in our tests, it told rightly whether a magnet has a net moment or is an antiferromagnet in 158 of 184, missed measured ordered moments by 0.3 μB on average, and gave an order to 10 of 11 that really have none. Its competing phases and elements may have used one too. Put on one zero, their energies agreed within 0.13 meV per atom in nine of ten, but about one magnetic run in fifty ended in another state."}, "notes": ["The moments are spins alone, and a site's is that within a sphere whose radius is about 0.4 of its atom's shortest bond.", "A label such as Co1 counts that element's sites, in the structure's order.", "A real form can lie above another if it is made at high pressure or temperature. DFT can also misrank two forms, as r²SCAN puts rutile above anatase, and hcp Co above bcc.", "Nd is calculated as trivalent, with its 4f electrons held in the core, so their moment and levels are left out. Its PAW file is pslibrary's, regenerated with an added f projector that was set by agreement with VASP.", "With a U, an order of the d orbitals can distort a crystal far more than it really does."], "caution": "Some of these results are doubtful; see the notes after them.", "values": {"magnetic_order_without_4f_moments": "antiferromagnetic", "kind_of_order_is_decided_in_this_method": true, "net_moment_without_4f_moments_μB_per_formula_unit": 0.0, "site_moments_without_4f_moments_μB": {"Co1": [2.18, -2.18], "Co2": [2.61, -2.61], "O2": [0.04, -0.04], "O4": [0.03, -0.03], "O5": [0.06, -0.06], "O6": [0.13, -0.13], "O7": [0.16, -0.16]}, "list_of_orders": [{"order": "the ground state's order (spins opposed in all of the Co–Co pairs at 3.78 Å, none at 3.82 Å, none at 3.87 Å, all at 3.91 Å and 1/4 at 3.93 Å)", "energy_meV_per_magnetic_atom": -72}, {"order": "spins opposed in none of the Co–Co pairs at 3.78 Å, none at 3.82 Å, all at 3.87 Å, all at 3.91 Å and half at 3.93 Å", "energy_meV_per_magnetic_atom": -48}, {"order": "spins opposed in none of the Co–Co pairs at 3.78 Å, none at 3.82 Å, all at 3.87 Å, all at 3.91 Å and 1/4 at 3.93 Å", "energy_meV_per_magnetic_atom": -46}, {"order": "spins opposed in none of the Co–Co pairs at 3.78 Å, none at 3.82 Å, all at 3.87 Å, all at 3.91 Å and none at 3.93 Å", "energy_meV_per_magnetic_atom": -40}, {"order": "parallel spins", "energy_meV_per_magnetic_atom": 0}, {"order": "spins opposed in all of the Co–Co pairs at 3.78 Å, all at 3.82 Å, all at 3.87 Å, all at 3.91 Å and all at 3.93 Å", "energy_meV_per_magnetic_atom": 58}]}, "structure": {"cell": {"a": 7.672, "b": 3.935, "c": 7.871, "beta": 90.18}, "sites": [["Ba", "2m", 0.0002, 0, 0.7511], ["Nd", "2m", 0.4982, 0, 0.7699], ["Co", "2n", 0.2513, 0.5, 0.001], ["Co", "2n", 0.2535, 0.5, 0.4991], ["O", "1b", 0, 0.5, 0], ["O", "1e", 0.5, 0.5, 0], ["O", "1f", 0, 0.5, 0.5], ["O", "2m", 0.2691, 0, 0.9998], ["O", "2m", 0.3021, 0, 0.5011], ["O", "2n", 0.2937, 0.5, 0.7278], ["O", "2n", 0.2989, 0.5, 0.2731]], "relaxed_in": "r²SCAN+U (U = 2.3 eV on Co)", "starting_structure": "a measured one from the Crystallography Open Database"}, "ground_state": {"method": "r²SCAN+U", "program": "our DFT code", "energy_above_hull_meV_per_atom": 17}, "notes_on_the_results": {"notes": ["By their coarse meshes of k-points, the list's energies can be several meV off.", "The crystal's structure is within 0.1 Å of space group Pmmm.", "The crystal's relaxation began in space group Pmmm with 19 atoms in the primitive cell, and didn't keep that symmetry.", "Another structure of this formula, one from the Materials Project in space group I4/mmm, lies 9 meV per atom below the crystal.", "Spins are opposed in all of the Co2–Co2 pairs at 3.78 Å and in none of the Co1–Co1 pairs at 3.82 Å. The pairs that O bridges at over 140° are Co–O–Co at 3.82 to 3.95 Å (162 to 180°), all parallel; Co–O–Co at 3.89 Å (180°), all opposed; and Co–O–Co at 3.93 Å (158 to 172°), 1/3 opposed.", "This is the lowest state found from 33 collinear starts. The list's distances and energies, per Co, are from rougher runs with fewer k-points, on the structure relaxed from parallel spins. With the two compared states relaxed and with the full k-points, this state lies 75 meV per Co below parallel spins. The list leaves out further states, from −39 up.", "The electrons with a U may settle in several states, and this is the lowest that a search found in this cell. The orbitals with a U have less symmetry than the starting structure, and the atoms were free to follow. A run that starts from free atoms' orbitals, with high parallel spins, ends instead in another metallic state. That lies 3 meV per atom above the lowest state that a search of the orbitals finds, with both on a starting guess that a learned potential had relaxed and DFT hadn't.", "The crystal comes out as a metal with its U, which suits insulators: a U favours moments, and an order of charges or orbitals that would open a gap can be missed."]}}